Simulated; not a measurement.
{"formula": "CuInHfS4", "space_group": "Imma", "property": "effective masses", "method": {"name": "r²SCAN without spin–orbit coupling or phonons, as the bare bands' conductivity masses, averaged over each edge's carriers at 300 K", "program": "The DFT code and BoltzTraP2 26.3.1"}, "notes": ["A carrier's mass is the harmonic mean over directions.", "The distance to the next band is the least at one k-point, among the states within 0.1 eV of the edge.", "The remaining notes are on the crystal's structure and ground state.", "r²SCAN puts Cu's and Ag's filled d levels too high, so such a compound's gap is typically 0.6 to 1.1 eV too narrow, and can close."], "caution": "Some of these results are doubtful; see the notes after them.", "values": {"electron_mass_mₑ": 0.38, "electron_masses_by_direction_mₑ": {"along b": 0.28, "along a": 0.37, "along c": 0.63}, "electron_density_of_states_mass_mₑ": 0.37, "effective_density_of_conduction_states_at_300_K_per_cm3": 5.7e+18, "conduction_bottom_at": "Γ", "distance_to_the_next_conduction_band_eV": 0.54, "hole_mass_mₑ": 0.92, "hole_masses_by_direction_mₑ": {"along a": 0.64, "along c": 0.98, "along b": 1.5}, "hole_density_of_states_mass_mₑ": 1.2, "effective_density_of_valence_states_at_300_K_per_cm3": 3.5e+19, "valence_top_at": "Γ", "distance_to_the_next_valence_band_eV": 0.0}, "structure": {"cell": {"a": 7.321, "b": 7.398, "c": 10.643}, "sites": [["Cu", "4e", 0, 0.25, 0.6203], ["In", "4a", 0, 0, 0], ["Hf", "4c", 0.25, 0.25, 0.25], ["S", "8h", 0, 0.0093, 0.2546], ["S", "8i", 0.2469, 0.25, 0.0085]], "relaxed_in": "r²SCAN", "starting_structure": "a calculated one from the Alexandria database"}, "ground_state": {"method": "r²SCAN", "program": "dft", "energy_above_hull_meV_per_atom": 26, "magnetic_order": "none"}, "notes_on_the_results": {"notes": ["The gap of these bands, 0.54 eV, is well under HSE06's with spin–orbit coupling, 1.29, so a light band's mass is probably too light."], "on_the_method": {"known_error": "These bands' gap is far from HSE06's, which our tests don't cover, and a light band's mass can then be off by a factor of two or more."}}, "run_times": {"this_property": ["r²SCAN single point with band energies (14 atoms, 72 k-points, bands at 40 k-points): 19 s on 4 vCPUs (AMD EPYC).", "r²SCAN single point with band energies, 5 runs (14 atoms, 72 k-points): from 14 s (bands at 253 k-points) to 24 s (bands at 320 k-points) on 16 vCPUs (AMD EPYC), summing to 1.7 min.", "BoltzTraP2, band interpolation and Boltzmann transport (14 atoms, 6 bands, 740 irreducible k-points): 23 s on 4 vCPUs (Intel Xeon).", "Together these used 30 vCPU-minutes."]}}